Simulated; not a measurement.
{"formula": "Au6Zn5", "space_group": "Immm", "property": "Bader charges", "method": {"name": "r²SCAN, with Bader's analysis of the density", "program": "our DFT code", "known_error": "In our tests on over 100 crystals, our DFT code's and VASP's mean charges of an element differed by 0.01 e in the median, and by about 0.3 e at most, in perchlorates, where our DFT code's match a calculation with all the electrons."}, "notes": ["Sites are numbered by element in the order of the structure's list, and are given only where an element's atoms differ by 0.05 e or more.", "A Bader charge is not an oxidation state: in a salt it's usually smaller, and in an alloy it also counts how the atoms share the space.", "Our own script averages the atoms' charges, and gives any maximum of the density on a bond between two like atoms of a non-metal or metalloid to those atoms.", "Electrons between the atoms, as in an electride, count as an atom's unless the density has a maximum there.", "The values leave out spin–orbit coupling."], "structure": {"cell": {"a": 4.402, "b": 6.23, "c": 13.085}, "sites": [["Au", "4g", 0, 0.2624, 0], ["Au", "8l", 0, 0.2377, 0.343], ["Zn", "2b", 0, 0.5, 0.5], ["Zn", "4i", 0, 0, 0.1668], ["Zn", "4j", 0.5, 0, 0.3278]], "relaxed_in": "r²SCAN", "starting_structure": "a calculated one from the Alexandria database"}, "values": {"mean_charges_e": {"Au": -0.52, "Zn": 0.63}, "charges_of_unlike_sites_e": {"Au1": -0.45, "Au2": -0.56}, "mean_basin_volumes_Å3": {"Au": 20.6, "Zn": 11.2}}, "ground_state": {"method": "r²SCAN", "program": "our DFT code", "energy_above_hull_meV_per_atom": 21, "magnetic_order": "none"}, "run_times": {"this_property": ["Our DFT code, r²SCAN single point with Bader charges (11 atoms, 480 k-points): 45 s on 4 vCPUs (AMD EPYC)."]}}